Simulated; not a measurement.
{"formula": "Sc5Sn2Ge2", "space_group": "Cmce", "property": "Bader charges", "method": {"name": "r²SCAN, with Bader's analysis of the density", "program": "our DFT code", "known_error": "In our tests on over 100 crystals, our DFT code's and VASP's mean charges of an element differed by 0.01 e in the median, and by about 0.3 e at most, in perchlorates, where our DFT code's match a calculation with all the electrons."}, "notes": ["A Bader charge is not an oxidation state: in a salt it's usually smaller, and in an alloy it also counts how the atoms share the space.", "Our own script averages the atoms' charges, and gives any maximum of the density on a bond between two like atoms of a non-metal or metalloid to those atoms.", "Electrons between the atoms, as in an electride, count as an atom's unless the density has a maximum there.", "The values leave out spin–orbit coupling."], "structure": {"cell": {"a": 14.34, "b": 7.464, "c": 7.399}, "sites": [["Sc", "4a", 0, 0, 0], ["Sc", "16g", 0.126, 0.1658, 0.334], ["Sn", "8d", 0.2106, 0, 0], ["Ge", "8f", 0, 0.1387, 0.638]], "relaxed_in": "r²SCAN", "starting_structure": "a calculated one from the Alexandria database"}, "values": {"mean_charges_e": {"Sc": 1.49, "Sn": -1.76, "Ge": -1.96}, "mean_basin_volumes_Å3": {"Sc": 12.4, "Sn": 38.4, "Ge": 29.6}}, "ground_state": {"method": "r²SCAN", "program": "our DFT code", "energy_above_hull_meV_per_atom": 0, "magnetic_order": "none"}, "run_times": {"this_property": ["Our DFT code, r²SCAN single point with Bader charges (18 atoms, 256 k-points): 24 s on 16 vCPUs (AMD EPYC)."]}}